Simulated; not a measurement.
{"material": "amorphous W₆₄Mo₃₆", "nominal_atomic_percent": {"Mo": 36.0, "W": 64.0}, "how_its_cells_were_made": "The learned potential PET-MAD-S 1.6 cooled 6 melts of about 100 atoms (starting temperature 2800 to 3300 K) at 73 to 240 K/ps, with its pressure corrected to DFT's, to 45% of their starting temperature, and then to 300 K in a few ps. VASP, in r²SCAN at one k-point, without spin, then relaxed each glass's atoms and volume at 0 K. So fast a quench leaves more disorder than a real glass has, and the composition may really crystallise or unmix.", "cell": "Number 1 of 5. One cell's values scatter about the glass's.", "atoms_in_the_cell": {"Mo": 36, "W": 64}, "structure": {"method": "A learned potential's quench, relaxed in r²SCAN by VASP.", "cubic_cell_side_angstrom": 11.782, "positions_angstrom": {"Mo": [[5.26, 0.8, 8.48], [2.89, 9.64, 4.72], [6.06, 10.4, 9.95], [3.23, 5.22, 6.93], [3.78, 10.18, 8.11], [11.63, 10.07, 4.52], [11.22, 11.64, 11.02], [8.71, 3.07, 0.87], [7.26, 4.13, 10.98], [1.2, 9.47, 0.19], [8.49, 0.14, 9.05], [11.33, 4.16, 9.44], [1.18, 4.89, 5.11], [1.45, 2.21, 9.92], [3.59, 2.69, 8.27], [4.5, 0.3, 5.78], [5.69, 6.54, 6.22], [7.04, 1.3, 6.66], [1.51, 11.06, 9.74], [6.14, 5.19, 4.18], [2.13, 1.7, 0.56], [4.95, 11.09, 3.29], [5.83, 7.99, 8.82], [0.92, 10.28, 6.89], [7.15, 11.01, 4.72], [0.69, 6.7, 10.54], [10.5, 5.5, 6.7], [3.24, 7.95, 7.02], [8.02, 6.59, 7.45], [3.71, 4.29, 3.92], [11.71, 7.1, 1.21], [2.84, 11.08, 1.45], [0.4, 0.15, 2.21], [8.95, 7.67, 1.5], [10.65, 10.1, 8.93], [9.97, 5.38, 11.48]], "W": [[4.91, 1.33, 1.2], [11.34, 0.9, 8.29], [5.58, 10.67, 0.69], [1.02, 3.18, 2.87], [5.21, 3.48, 6.41], [1.38, 8.62, 2.89], [10.52, 4.88, 2.29], [2.21, 0.64, 7.43], [9.65, 2.57, 7.27], [8.59, 6.26, 4.38], [11.31, 2.39, 0.39], [1.74, 5.88, 2.73], [2.74, 6.84, 0.37], [10.27, 2.09, 2.81], [10.5, 3.85, 4.85], [6.58, 10.61, 7.4], [3.33, 4.02, 1.08], [5.83, 2.09, 4.22], [4.71, 6.18, 2.09], [10.64, 9.73, 1.66], [6.51, 7.93, 3.42], [11.03, 7.05, 3.92], [4.62, 2.98, 10.7], [5.15, 5.67, 11.19], [9.19, 8.98, 4.04], [1.13, 7.55, 5.61], [11.5, 1.18, 5.54], [5.98, 8.06, 0.34], [0.93, 4.54, 0.29], [5.92, 3.63, 1.6], [1.85, 0.08, 4.48], [1.11, 8.61, 8.83], [8.11, 3.69, 3.32], [3.85, 8.76, 1.98], [3.59, 9.37, 10.85], [8.69, 1.61, 4.88], [10.47, 8.45, 10.98], [3.79, 0.34, 10.52], [9.68, 11.46, 3.41], [8.76, 4.67, 8.85], [7.37, 1.01, 2.37], [5.2, 9.18, 5.57], [0.8, 3.31, 7.38], [8.35, 9.01, 8.75], [8.28, 9.83, 11.32], [7.0, 2.74, 8.8], [6.85, 1.16, 11.16], [5.6, 5.02, 8.64], [3.61, 6.97, 4.41], [3.45, 7.12, 9.49], [2.69, 2.57, 5.59], [9.54, 11.08, 6.44], [1.07, 6.07, 7.92], [10.41, 8.37, 6.56], [3.28, 1.8, 3.06], [9.52, 2.32, 10.19], [7.86, 4.1, 6.12], [9.21, 0.34, 0.66], [2.56, 4.63, 9.87], [7.67, 8.61, 6.1], [7.86, 6.87, 10.52], [10.33, 6.93, 8.89], [7.63, 10.03, 2.12], [7.45, 5.71, 1.53]]}}, "density": {"method": "The volume that VASP's r²SCAN gave after the learned potential's quench.", "known_error": "Against 31 measured amorphous metals it was 3% high on average, and its root-mean-square error in a change was 9%.", "g_per_cm3": 15.5}, "resistivity": {"method": "Calculated by the Kubo–Greenwood formula, in r²SCAN without spin, by our plane-wave PAW DFT code, at 500 eV on a shifted 3×3×3 mesh. The formula's delta function is broadened to a half-width of 0.1 eV at 1/e of its height. The conductivity is averaged over the axes. The structure is VASP's relaxed one, with no thermal motion, so the temperature enters only by the Fermi function. Spin–orbit coupling, localisation beyond the cell, and a real sample's impurities, voids and surfaces are left out.", "known_error": "It narrowly missed our bar on 93 measured amorphous metals with under 40% of Mn, Fe and Co. It was about 10% low on average, and the root-mean-square error of the logarithm was 26% (32% among films), against 53% for one constant. By a split made afterwards, the 71 that are based on transition metals give 21% against 28%, with 83% of clearly different pairs in the right order, where our bar is 85%. All ten that measure over 300 µΩ cm came out at 0.4 to 0.7 of that. Only one of the 93 held nitrogen, and none was a boride or phosphide of an early transition metal.", "cautions": ["Some of these results are doubtful; see the notes after them."], "at_300_k_microohm_cm": 117.0, "at_other_broadenings_microohm_cm": {"0.05 eV": 129.0, "0.2 eV": 118.0, "0.4 eV": 115.0}, "notes_on_the_results": {"cautions": ["In this cell, Bragg reflections are stronger than in most of our glasses, and such partial order can lower the resistivity.", "Among the checked alloys that were calculated at 100 to 200 µΩ cm, one constant did as well as this method (22%), so a small difference from another such alloy may not be real."]}}, "density_of_states": {"method": "Our sums over the same levels, in r²SCAN without spin, by our plane-wave PAW DFT code, each broadened by exp(−x²/s²) with s = 0.15 eV, and counting both spins.", "known_error": "It wasn't checked against measurements. A measured Sommerfeld coefficient is larger than the bare one, by the electrons' coupling to vibrations and spins.", "at_the_fermi_level_per_ev_and_atom": 0.75}, "run_times": ["r²SCAN ground state and Kubo–Greenwood sums in our DFT code (100 atoms): 288 s on 16 vCPUs (AMD EPYC)."]}